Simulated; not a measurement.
{"formula": "RuSb2O6", "space_group": "P4_2/mnm", "property": "Mössbauer parameters", "of": {"nucleus": "121Sb"}, "method": {"name": "r²SCAN", "program": "dft", "known_error": "In our tests its isomer shifts missed 16 measured ones by 0.5 mm/s on average, and its quadrupole couplings missed 83 measured ones of various elements, three of them Sb's, by 10% in the median."}, "notes": ["The parameters are for atoms at rest. Velocities are for the γ ray of 37.13 keV. The coupling is eQVzz, for the ground level's tabulated quadrupole moment Q of −543 mb (Stone, IAEA, INDC(NDS)-0833, 2021).", "The hyperfine field rests on the calculated magnetic order, leaves out its orbital and dipolar parts, and isn't given as a value. At Sb in Pd₂MnSb it was 15% too large (Phys. Rev. C 13, OSTI 7362589).", "The isomer shift is against InSb, from the density at the nucleus by a straight line that is fitted to the measured shifts of 16 sites. In our tests that line put InSb itself at +0.47 mm/s, and not at zero. How well it ranks similar crystals hasn't been tested.", "Spin–orbit coupling is left out, which can move the gradients at and beside Sb. In our tests it moved some heavy elements' by next to nothing, and Bi's in Bi₂Se₃ by over half.", "The gradients are those of the magnetic state, whose order, uneven filling of the orbitals or slight distortion can give a site a gradient or an asymmetry that the structure's symmetry forbids.", "Where the asymmetry is near 1, the signs and Vzz's axis say little.", "The remaining notes are on the crystal's structure and ground state.", "Without a U, r²SCAN can turn an insulating oxide or halide with moments into a metal.", "r²SCAN can give a metal moments that are too large, or that the real one lacks, and can choose the wrong order."], "caution": "The crystal's structure or ground state is in some doubt; see the notes after the results.", "values": {"sites": {"Sb": {"isomer_shift_mm_per_s": 4.8, "quadrupole_coupling_mm_per_s": 1.75, "Vzz_1e21_V_per_m2": -3.99, "asymmetry": 0.89, "Vzz_axis": "along c", "contact_hyperfine_field_T": null}}}, "structure": {"cell": {"a": 4.7, "c": 9.493}, "sites": [["Ru", "2a", 0, 0, 0], ["Sb", "4e", 0, 0, 0.3335], ["O", "4f", 0.3099, 0.3099, 0], ["O", "8j", 0.3045, 0.3045, 0.3291]], "relaxed_in": "r²SCAN", "starting_structure": "a guess, made by putting other elements into another crystal's structure, and relaxing or resizing it with learned potentials"}, "ground_state": {"method": "r²SCAN", "program": "dft", "energy_above_hull_meV_per_atom": 92, "magnetic_order": "ferromagnetic", "kind_of_order_is_decided_in_this_method": false}, "notes_on_the_results": {"notes": ["At Sb the calculation gives a contact hyperfine field of −10.4 T, counted as positive along the crystal's net spin moment.", "By Löwdin's projections, Sb's valence shell holds 1.13 s and 1.72 p electrons, of which the p orbital along the axis of Vzz holds 0.57 electrons, and the two across it 0.58 each on average. These counts move charge from anions to cations, so they compare only between sites with like neighbours, and to about 0.03 electron. In our tests an imbalance of under 0.2 electron followed the gradient poorly. In a few test crystals an s electron was worth about −19 mm/s of shift, and a p electron +1.", "The remaining notes are on the crystal's structure and ground state.", "The magnetic order is undecided, since a rougher run with opposed spins, which are slight within the atomic spheres, ended near or below parallel spins and wasn't followed up."]}, "run_times": {"this_property": ["r²SCAN single point with electric field gradients, 2 runs (18 atoms, spin-polarised): 31 s (432 k-points) and 37 s (968 k-points) on 16 vCPUs (AMD EPYC).", "r²SCAN single point (18 atoms, 432 k-points, spin-polarised): 33 s on 16 vCPUs (AMD EPYC).", "Together these used 27 vCPU-minutes."]}}